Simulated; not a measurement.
{"formula": "TmBi2O4Cl", "space_group": "P4/mmm", "property": "electronic permittivity and Born charges", "method": {"name": "HSE06 perturbation theory, with the ions held, on the structure from r²SCAN", "program": "our DFT code", "known_error": "In our tests of HSE06 on 19 crystals without moments, the electronic permittivity was typically 2% from the measured one, and at worst 35% too low, but no tested crystal had 4f in the core."}, "notes": ["The indices and the reflectance, at normal incidence, hold well below the gap and above the vibrations, and the polarisability is by Clausius and Mossotti's relation. A single permittivity is a mean over directions, and the single index and the reflectance follow from the mean electronic permittivity. The principal indices are listed lowest first, and the birefringence is their spread.", "Tensors have x along a and y in the plane of a and b, and a Born tensor is that of the atom at its site's listed position, with a row for each direction of the field.", "The structure's stability wasn't tested in HSE06.", "The values leave out spin–orbit coupling.", "The remaining notes are on the crystal's structure and ground state.", "Tm is calculated as trivalent, with its 4f electrons held in the core, so their moment and levels are left out. Its PAW file is pslibrary's, regenerated with an added f projector that was set by agreement with VASP.", "Tm's empty 4f level may really lie below the conduction band, and narrow the gap.", "The gap in r²SCAN is typically 20 to 30% too narrow, by our tests.", "With spin–orbit coupling a gap in r²SCAN is usually too narrow, so it needn't be nearer the real one than the gap without.", "The ground state's values with spin–orbit coupling are our DFT code's without it, plus the changes that VASP finds in r²SCAN, since our DFT code can't add it with our PAW files that hold 4f electrons in the core."], "caution": "Some of these results are doubtful; see the notes after them.", "values": {"electronic_permittivity": 4.83, "refractive_index": 2.2, "principal_refractive_indices": [2.106, 2.243, 2.243], "birefringence": 0.137, "reflectance_below_the_gap": 0.14, "electronic_polarisability_Å3_per_formula_unit": 17.6, "electronic_permittivity_tensor": [[5.03, 0, 0], [0, 5.03, 0], [0, 0, 4.44]], "born_charges_e": [{"site": "Tm", "mean": 4.06, "tensor": [[3.64, 0, 0], [0, 3.64, 0], [0, 0, 4.9]]}, {"site": "Bi", "mean": 4.22, "tensor": [[4.94, 0, 0], [0, 4.94, 0], [0, 0, 2.77]]}, {"site": "O", "mean": -2.66, "tensor": [[-3.72, 0, 0], [0, -2.12, 0], [0, 0, -2.15]]}, {"site": "Cl", "mean": -1.83, "tensor": [[-1.84, 0, 0], [0, -1.84, 0], [0, 0, -1.82]]}]}, "structure": {"cell": {"a": 3.83, "c": 8.946}, "sites": [["Tm", "1a", 0, 0, 0], ["Bi", "2h", 0.5, 0.5, 0.2756], ["O", "4i", 0, 0.5, 0.1502], ["Cl", "1b", 0, 0, 0.5]], "relaxed_in": "r²SCAN", "starting_structure": "a measured one from the Crystallography Open Database"}, "ground_state": {"method": "r²SCAN", "program": "our DFT code", "energy_above_hull_meV_per_atom": 0, "magnetic_order_without_4f_moments": "none"}, "notes_on_the_results": {"notes": ["The field's k-mesh was a little too coarse. So HSE06's response is corrected by two thirds of the change that r²SCAN shows from that mesh to a converged one, since HSE06's electronic permittivity changed by about that share in our tests. Uncorrected, the mean electronic permittivity is 4.76.", "The remaining notes are on the crystal's structure and ground state.", "The ground state's band edges weren't searched for again with spin–orbit coupling, so its gap with that may be too wide."]}, "run_times": {"this_property": ["Our DFT code, HSE06 single point (8 atoms, 32 k-points): 31 s on 16 vCPUs (Intel Xeon).", "Our DFT code, HSE06 DFPT permittivity and Born charges with their ground state (8 atoms, 32 k-points): 64 s on 16 vCPUs (AMD EPYC).", "Our DFT code, r²SCAN DFPT permittivity and Born charges with their ground state, 2 runs (8 atoms): 45 s (32 k-points) and 1.8 min (100 k-points, 400-point k-mesh for the field's response in a reduced basis, 1,176-point k-mesh for the sum of the electric susceptibility) on 4 vCPUs.", "Together these used 35 vCPU-minutes."]}}